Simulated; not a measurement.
{"film": "amorphous In–Ga–Zn oxide (In:Ga:Zn = 2:1:2)", "defect": "one H in an oxygen vacancy", "method": "Plane-wave PAW DFT in VASP 6.6.1, with the potentials In_d, Ga_d_GW, Zn, O and H, at 450 eV, in a periodic amorphous cell of about 72 metal atoms, made self-consistent at the one k-point (¼, ¼, ¼). Each run begins with a rough one in PBEsol, which in a charged cell gives a BRMIX warning, as it starts from neutral atoms. Every run is a single point at a structure that r²SCAN relaxed in our DFT code, in a cell that a learned potential had quenched. A defect's structure is a minimum from a search about one site. It needn't be the lowest there, nor its charge the stable one. The cell has one defect for about 100 O, and a uniform background cancels any charge. Its O are matched to the perfect film's by the least movement, which also names any vacant site, and a distance from the defect is from the nearest of that site and its H. r²SCAN and LAK are meta-GGAs, and HSE06 is a screened hybrid. A shift is a core electron's binding energy, as XPS sees it, less its element's mean in the perfect cell. An initial-state shift has no hole, and is that of the depth of r²SCAN's 1s level, for the metals too. A shift with the hole comes from the cost in total energy of taking an electron from one atom's O 1s, In 3d, Ga 2p or Zn 2p shell and out of the cell, while the valence electrons relax, without spin, and the atoms and the other core electrons are held. That cost less the 1s level's depth is set against its mean over eight O, or two atoms of that metal, drawn at random from the perfect cell, and the difference is added to the initial-state shift. A defect's cell is aligned with the perfect one on the levels of the half of the atoms that lie furthest from the defect. The atoms described are any hydroxyl's O, the nearest metal to any H on metal and, where electrons are trapped, the nearby metal or pair of metals whose spheres gain most s electrons in r²SCAN. Beside an H, those must also match the metals that hold the electrons in our DFT code. If that leaves no O or no metal, the most changed one is added, which is that within 4 Å whose 1s level the defect moves most, up or down. In, Ga and Zn count as bonded to O within 2.65, 2.35 and 2.5 Å, and to H within 2.45, 2.2 and 2.25, and H to O within 1.3.", "film's_making": "The film is modelled by 7 cubic, periodic and stoichiometric cells of 161 atoms, with no surface and no hydrogen of their own. A learned potential cooled each from a melt, at 10 K/ps from 1,900 to 700 K, at no pressure. 1 more of this film's cells was dropped for beginning to crystallise. r²SCAN relaxed the cells to zero pressure, though a cube keeps a shear stress of about 1 GPa, and aged them: it put a vacancy (neutral, and +2) or a proton at each O, or a hydride beside each metal atom, relaxed, undid that and relaxed again, and kept any form that was over 0.04 eV lower with no O–O or metal–metal bond. A wider search can still find lower ones. A sputtered or ALD film isn't made so, and its structure may differ.", "known_errors": "An initial-state shift can have the wrong sign beside a defect: in our first 450 or so defects, r²SCAN's hole added 0.4 to 1.0 eV at a hydroxyl, and took 0.3 to 1.0 eV from a metal with trapped electrons, 0.2 ± 0.1 from a hydride's metal and 0.1 ± 0.2 from an O beside a vacancy. Beside a charged defect that was alone, with no free carriers, the shifts would be roughly 0.2 eV higher for each positive charge and lower for each negative one, which can be 100% of them, and that isn't added. The few drawn atoms leave the zero of the shifts with a hole unsure by about 0.04 eV, or 8% of a shift of 0.5 eV. In five defects' cells, a cutoff of 600 eV or four k-points moved r²SCAN's shifts by at most 0.01 eV, or 2% of their mean size. Between gases, such shifts were within about 5% of those of PySCF with all electrons, though each metal had only two or three gases. No larger cell was tried, and no second code has repeated a film.", "lab_check": "Against hydroxyls' measured O 1s shifts in eight crystalline hydroxides and oxyhydroxides, r²SCAN's were 14% (0.16 eV) off on average, mostly too small, which passes our bar of 25%. LAK's and HSE06's were 12% off. In amorphous InGaZnO₄, ZnGa₂O₄ and ZnAl₂O₄, seven separations of O 1s from a metal's line, less the same in that metal's own oxide, were 92% (0.23 eV) off in r²SCAN, which misses that bar, though the sources themselves scatter by 0.1 to 0.3 eV. The shifts of metal–metal bonds in GaSe and InSe had the right sign and were 33% too small, but are too few for a test. No shift at a vacancy or a hydride was checked.", "series": "XPS shifts: single H atoms in oxygen vacancies in amorphous In–Ga–Zn oxide (In:Ga:Zn = 2:1:2)", "cell": {"name": "cell 3, site 116", "atoms_with_no_defect": "In28 Ga14 Zn28 O91", "side_Å": 12.62, "film's_density_g/cm³": 6.03}, "charge": "−1", "hydrogen_is": "H on metal", "metals_about_the_vacant_site_in_the_perfect_film": "In3Ga", "atoms_within_4_Å_of_the_defect_or_described_below,_by_their_numbers_in_this_cell,_xyz_in_Å": "the vacant site: -0.36 -1.20 -1.26; H 160: 0.00 0.00 0.00; Ga 41: -1.23 -1.26 -2.55; In 1: -1.11 -1.10 1.04; In 21: 0.73 1.03 -1.40; In 25: 0.98 -2.95 -1.11; Zn 59: 0.81 1.21 1.72; O 120: 1.06 -0.81 2.06; O 79: 2.12 1.50 0.12; O 124: -0.32 -3.08 0.55; O 105: -2.64 0.36 0.32; O 119: -0.52 2.52 0.92; O 101: -1.06 1.86 -1.96; O 113: 1.85 -0.07 -2.83; O 87: -3.11 -0.69 -2.28; O 107: -0.84 0.03 -4.10; O 70: -1.80 -2.63 -3.75; O 84: 1.21 -3.39 -3.06; O 73: -2.91 -2.43 0.40; In 17: -2.33 2.37 -0.32; Zn 57: 2.71 -1.46 1.41; Ga 36: -3.65 -0.95 -0.47; O 82: 2.84 -2.14 -0.49; O 132: -1.59 -0.99 3.01; Zn 45: -1.86 -4.28 -0.13; Zn 69: 3.23 -1.39 -2.21; Zn 46: 0.96 -0.07 -4.70; O 143: 0.53 1.18 3.72", "about_this_form": ["This form is a minimum in r²SCAN, but not in HSE06. Relaxing it in HSE06 in our DFT code led to another structure, with a move of 0.5 Å. All values here, HSE06's included, are at r²SCAN's structure.", "A wider search in r²SCAN has since found a lower form at this site and charge.", "In r²SCAN this form's highest filled level lies over the conduction edge or within 0.3 eV of it, so in a larger cell the band may take its electrons.", "Its H is bonded as at charge +1, and metals nearby trap the two further electrons. Except in Ga-rich films with no In, such forms nearly always lie over their site's form at +1 in HSE06, even with the Fermi level at the conduction edge."], "atoms": [{"line": "O 1s of atom 143", "is": "the most changed O within 4 Å", "neighbours_(and_how_many_O_each_metal_has)": "Zn at 1.93 Å (4 O), Zn at 2.02 Å (4 O), Zn at 2.05 Å (4 O), In at 2.26 Å (5 O)", "from_the_defect_Å": 3.93, "in_the_perfect_film": "Zn at 1.99 Å (4 O), Zn at 2.00 Å (4 O), Zn at 2.10 Å (4 O), In at 2.24 Å (5 O)", "moved_from_there_Å": 0.34, "initial-state_shift_in_r²SCAN_eV": -0.56, "of_which_the_change_from_the_perfect_film_eV": -0.46, "shift_with_the_hole_eV": {"r²SCAN": -0.78, "LAK": -0.83, "HSE06": -0.83}}, {"line": "In 3d of atom 1", "is": "the nearest metal to an H on metal", "neighbours": "O at 2.03, 2.19, 2.23, 2.33 and 2.42 Å; H at 1.88 Å; nearest metal Ga at 2.96 Å", "from_the_defect_Å": 1.88, "in_the_perfect_film": "O at 2.08, 2.16, 2.19, 2.20, 2.20 and 2.31 Å; nearest metal Ga at 2.90 Å", "moved_from_there_Å": 0.21, "initial-state_shift_in_r²SCAN_eV": 0.17, "of_which_the_change_from_the_perfect_film_eV": 0.56, "shift_with_the_hole_eV": {"r²SCAN": -0.08, "LAK": -0.1, "HSE06": -0.09}}, {"line": "Ga 2p of atom 41", "is": "a metal with a share of the trapped electrons", "neighbours": "O at 1.91, 1.99 and 2.05 Å; nearest metal In at 3.09 Å", "from_the_defect_Å": 1.56, "in_the_perfect_film": "O at 1.82, 1.86, 1.87 and 1.90 Å; nearest metal In at 2.96 Å", "moved_from_there_Å": 0.39, "s_electrons_gained_in_r²SCAN": 0.17, "initial-state_shift_in_r²SCAN_eV": 0.06, "of_which_the_change_from_the_perfect_film_eV": -0.2, "shift_with_the_hole_eV": {"r²SCAN": -0.64, "LAK": -0.63, "HSE06": -0.68}}, {"line": "In 3d of atom 25", "is": "a metal with a share of the trapped electrons", "neighbours": "O at 2.02, 2.11, 2.12 and 2.19 Å; nearest metal Zn at 2.96 Å", "from_the_defect_Å": 2.21, "in_the_perfect_film": "O at 2.02, 2.11, 2.11, 2.17 and 2.27 Å; nearest metal Zn at 3.02 Å", "moved_from_there_Å": 0.1, "s_electrons_gained_in_r²SCAN": 0.05, "initial-state_shift_in_r²SCAN_eV": 0.22, "of_which_the_change_from_the_perfect_film_eV": 0.14, "shift_with_the_hole_eV": {"r²SCAN": -0.21, "LAK": -0.24, "HSE06": -0.23}}], "other_atoms_within_4_Å": {"columns": "the atom (and its neighbours), its distance from the defect in Å, its initial-state shift in r²SCAN, and the change in that from the perfect film, in eV", "rows": ["In 21 (4 O and 1 H, was 5 O) 1.89 0.17 -0.10", "Zn 59 (4 O) 2.25 0.11 0.00", "O 120 (In2Zn2) 2.45 -0.46 -0.26", "O 79 (In3Zn) 2.60 0.15 -0.01", "O 124 (In3Zn) 2.61 0.63 0.13", "O 105 (In2Ga) 2.68 -0.52 -0.01", "O 119 (In2Zn) 2.73 -0.69 -0.06", "O 101 (In3) 2.91 -0.21 -0.06", "O 113 (In2Zn2) 2.94 0.16 0.00", "O 87 (Ga2Zn2) 2.98 0.26 -0.18", "O 107 (In2GaZn) 3.13 0.29 -0.12", "O 70 (In2GaZn) 3.22 -0.25 -0.20", "O 84 (In3) 3.25 -0.59 -0.13", "O 73 (InGaZn2, was InGaZn) 3.28 -0.21 0.32", "In 17 (6 O) 3.34 -0.50 0.01", "Zn 57 (4 O) 3.38 -0.19 -0.45", "Ga 36 (4 O) 3.39 -0.20 -0.06", "O 82 (In2Zn2) 3.43 0.20 0.06", "O 132 (In2Zn) 3.55 -0.39 0.00", "Zn 45 (5 O, was 4 O) 3.61 0.40 0.06", "Zn 69 (4 O) 3.73 0.00 0.04", "Zn 46 (4 O) 3.86 0.19 -0.15"]}, "initial-state_shifts_in_r²SCAN_of_the_cell's_90_O": {"mean_change_from_the_perfect_film_of_the_15_within_4_Å_eV": -0.07, "greatest_eV": {"here": 0.63, "at_the_same_sites_in_the_perfect_film": 0.59}, "number_over_+0.8_eV": {"here": 0, "at_the_same_sites_in_the_perfect_film": 0}}, "rough_addition_to_the_shifts_beside_the_defect_if_it_were_alone,_with_no_background_or_free_carriers,_as_a_point_charge_in_the_film's_calculated_static_permittivity_eV": -0.2, "mean_seconds_for_one_hole_on_16_vCPUs,_with_the_last_two_starting_from_r²SCAN's_orbitals": {"the start in PBEsol": 270, "r²SCAN": 458, "LAK": 481, "HSE06": 2747}, "run_times": ["r²SCAN ground state, with core levels and field gradients, in VASP, 2 runs (161 atoms): 564 to 597 s each on 16 vCPUs (AMD EPYC).", "single points with a core hole in r²SCAN, then LAK, then HSE06, in VASP, 4 runs (161 atoms): 3,095 to 4,754 s each on 16 vCPUs (AMD EPYC, Intel Xeon).", "LAK ground state, with core levels and field gradients, in VASP (161 atoms): 724 s on 16 vCPUs (AMD EPYC).", "HSE06 ground state, with core levels and field gradients, in VASP (161 atoms): 2,852 s on 16 vCPUs (AMD EPYC)."]}